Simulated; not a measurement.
{"formula": "HgCdSe2", "space_group": "Pmn2_1", "property": "band gap", "method": {"name": "HSE06, without phonons or spin–orbit coupling, but for the values that name the coupling", "program": "dft"}, "notes": ["The change that spin–orbit coupling makes to the gap is from HSE06 made self-consistent with it.", "In our tests on 16 gaps under 4 eV, HSE06 with the coupling was 0.2 eV narrower than measured on average, and it can be 1 eV narrower in an ionic crystal."], "values": {"band_gap_eV": 0.61, "gap_type": "direct", "valence_top_at": "Γ", "conduction_bottom_at": "Γ", "least_direct_gap_eV": 0.61, "band_gap_with_spin_orbit_eV": 0.49, "least_direct_gap_with_spin_orbit_eV": 0.49}, "structure": {"cell": {"a": 4.333, "b": 8.648, "c": 6.125}, "sites": [["Hg", "2a", 0, 0.1281, 0], ["Cd", "2a", 0, 0.6259, -0.0004], ["Se", "2a", 0, 0.3781, 0.2531], ["Se", "2a", 0, 0.8751, 0.2482]], "relaxed_in": "r²SCAN+rVV10", "starting_structure": "a calculated one from the Alexandria database"}, "ground_state": {"method": "r²SCAN+rVV10", "program": "dft", "energy_above_hull_meV_per_atom": 16, "band_gap_eV": 0.11, "band_gap_with_spin_orbit_eV": 0.0, "magnetic_order": "none"}, "notes_on_the_results": {"on_the_method": {"known_error": "In our tests on 27 semiconductors to which it gave under 1 eV, HSE06 missed the measured gap by 0.2 eV on average."}}, "run_times": {"this_property": ["HSE06 single point with band energies, 5 runs (8 atoms): from 25 s (45 k-points, bands at 1 k-point) to 78 s (108 k-points, bands at 5 k-points) on 16 vCPUs (AMD EPYC), summing to 3.9 min.", "HSE06 single point (8 atoms, 32 k-points): 19 s on 16 vCPUs (AMD EPYC).", "HSE06+SOC single point (8 atoms, 45 k-points): 2.4 min on 16 vCPUs (AMD EPYC).", "HSE06+SOC single point with band energies (8 atoms, 45 k-points, bands at 7 k-points): 3.0 min on 32 vCPUs (AMD EPYC).", "Together these used 3.4 vCPU-hours."]}}